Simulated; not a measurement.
{"formula": "Bi3O4F", "space_group": "P2/c", "property": "phonon spectrum", "method": {"name": "harmonic phonons by finite displacements in r²SCAN", "program": "The DFT code for the forces and phonopy 4.13 for the interpolation, with our own scripts for the force constants and sums", "known_error": "In our tests of r²SCAN on insulators without moments, the highest optical frequency at Γ, without any longitudinal shift, was typically 1.3% from the measured one (91 crystals) and the entropy at 298 K 1.2% (62), with nine in ten within about 6 and 4%, but one soft polar mode was 30% too low."}, "notes": ["The force constants are from frozen waves at 8 distinct wavevectors, on a superlattice that is at least 11 Å across.", "The LO–TO splitting is from Born charges and ε∞ found by perturbation theory with r²SCAN.", "The optical frequencies at Γ are without the shift of the longitudinal modes.", "The sums over the modes are given whether or not the crystal survives to each temperature, and leave out anharmonicity and thermal expansion.", "An instability between the calculated wavevectors could be missed, as could a weak one to a uniform strain.", "The Debye temperature is that of a Debye spectrum with the same mean frequency, and can lie far from the usual one, which rests on the sound waves.", "Wavevectors q are in the reciprocal axes of the conventional cell.", "The vibrations are calculated without spin–orbit coupling, which can shift them with such heavy atoms.", "The remaining notes are on the crystal's structure and ground state.", "With spin–orbit coupling a gap in r²SCAN is usually too narrow, so it needn't be nearer the real one than the gap without."], "caution": "Some of these results are doubtful; see the notes after them.", "values": {"has_imaginary_modes": false, "highest_frequency_cm-1": 669, "optical_frequencies_at_gamma_cm-1": [23, 35, 54, 58, 70, 74, 80, 84, 88, 91, 101, 110, 126, 129, 132, 133, 147, 148, 148, 164, 166, 170, 177, 196, 204, 218, 225, 239, 264, 298, 362, 405, 408, 410, 412, 419, 464, 508, 520, 522, 528, 537, 624, 642, 642], "highest_longitudinal_frequency_at_gamma_cm-1": 661, "frequencies_at_zone_boundary_cm-1": {"q = (1/2, 0, 0)": [17, 18, 27, 37, 38, 60, 62, 66, 67, 76, 84, 96, 101, 107, 113, 122, 125, 127, 136, 140, 149, 153, 162, 169, 182, 192, 195, 218, 225, 242, 264, 273, 301, 361, 405, 410, 410, 411, 425, 462, 520, 521, 522, 528, 610, 624, 635, 648], "q = (1/2, 1/2, 0)": [23, 32, 36, 46, 54, 64, 67, 73, 74, 87, 89, 98, 108, 116, 118, 124, 126, 130, 142, 144, 149, 157, 164, 165, 166, 181, 187, 194, 210, 248, 250, 262, 306, 372, 396, 397, 403, 408, 428, 479, 489, 520, 521, 571, 592, 593, 648, 664], "q = (0, 1/2, 0)": [27, 34, 43, 56, 59, 64, 65, 69, 70, 77, 91, 97, 105, 109, 114, 116, 125, 129, 130, 142, 156, 162, 163, 164, 173, 176, 198, 200, 205, 247, 259, 260, 306, 372, 397, 398, 403, 408, 427, 476, 503, 520, 522, 570, 594, 595, 642, 669], "q = (1/2, 0, 1/2)": [34, 34, 43, 43, 58, 58, 74, 74, 79, 79, 84, 84, 105, 105, 121, 121, 130, 130, 141, 141, 151, 151, 167, 167, 182, 182, 191, 191, 226, 226, 258, 258, 359, 359, 387, 387, 415, 415, 451, 451, 492, 492, 568, 568, 616, 616, 643, 643], "q = (0, 0, 1/2)": [40, 40, 45, 45, 49, 49, 71, 71, 86, 86, 89, 89, 105, 105, 114, 114, 127, 127, 139, 139, 156, 156, 167, 167, 180, 180, 190, 190, 229, 229, 257, 257, 363, 363, 386, 386, 415, 415, 450, 450, 490, 490, 570, 570, 615, 615, 642, 642], "q = (1/2, 1/2, 1/2)": [47, 47, 51, 51, 62, 62, 70, 70, 80, 80, 85, 85, 97, 97, 118, 118, 131, 131, 141, 141, 162, 162, 180, 180, 191, 191, 214, 214, 225, 225, 230, 230, 349, 349, 397, 397, 414, 414, 442, 442, 497, 497, 567, 567, 616, 616, 633, 633], "q = (0, 1/2, 1/2)": [51, 51, 54, 54, 60, 60, 66, 66, 82, 82, 83, 83, 111, 111, 117, 117, 126, 126, 136, 136, 158, 158, 180, 180, 190, 190, 214, 214, 225, 225, 231, 231, 349, 349, 395, 395, 417, 417, 446, 446, 495, 495, 568, 568, 610, 610, 638, 638]}, "dispersion_cm-1": {"(ζ, 0, 0)": {"ζ = 0": [0, 0, 0, 33, 35, 54, 64, 70, 74, 80, 84, 91, 101, 110, 111, 126, 130, 132, 133, 147, 147, 148, 165, 166, 170, 190, 204, 218, 225, 239, 264, 272, 301, 362, 405, 409, 410, 412, 425, 464, 520, 520, 522, 528, 610, 624, 642, 642], "ζ = 1/4*": [12, 13, 20, 35, 36, 51, 65, 68, 75, 75, 87, 91, 102, 104, 118, 122, 127, 130, 134, 142, 148, 152, 164, 169, 172, 191, 201, 218, 225, 240, 264, 273, 301, 362, 405, 409, 410, 412, 425, 463, 520, 521, 522, 528, 610, 624, 637, 647], "ζ = 1/2": [17, 18, 27, 37, 38, 60, 62, 66, 67, 76, 84, 96, 101, 107, 113, 122, 125, 127, 136, 140, 149, 153, 162, 169, 182, 192, 195, 218, 225, 242, 264, 273, 301, 361, 405, 410, 410, 411, 425, 462, 520, 521, 522, 528, 610, 624, 635, 648]}, "(0, ζ, 0)": {"ζ = 0": [0, 0, 0, 23, 35, 54, 58, 70, 74, 80, 86, 88, 95, 101, 110, 126, 129, 132, 133, 147, 148, 151, 164, 166, 170, 177, 196, 204, 218, 239, 258, 274, 298, 362, 405, 410, 412, 419, 421, 482, 508, 522, 528, 537, 594, 624, 642, 661], "ζ = 1/4*": [14, 23, 35, 36, 55, 56, 65, 69, 73, 74, 91, 95, 98, 102, 115, 122, 122, 128, 139, 142, 154, 158, 161, 169, 169, 177, 193, 204, 212, 243, 258, 269, 303, 366, 401, 405, 406, 413, 425, 485, 492, 522, 523, 561, 591, 612, 642, 666], "ζ = 1/2": [27, 34, 43, 56, 59, 64, 65, 69, 70, 77, 91, 97, 105, 109, 114, 116, 125, 129, 130, 142, 156, 162, 163, 164, 173, 176, 198, 200, 205, 247, 259, 260, 306, 372, 397, 398, 403, 408, 427, 476, 503, 520, 522, 570, 594, 595, 642, 669]}, "(0, 0, ζ)": {"ζ = 0": [0, 0, 0, 23, 35, 54, 69, 70, 74, 80, 84, 89, 91, 101, 110, 126, 132, 133, 141, 147, 147, 148, 164, 166, 170, 192, 199, 204, 218, 225, 239, 264, 362, 393, 405, 409, 410, 412, 419, 464, 520, 522, 524, 528, 620, 624, 642, 642], "ζ = 1/4*": [15, 21, 38, 42, 55, 64, 64, 71, 74, 81, 85, 89, 91, 99, 111, 117, 127, 132, 143, 144, 154, 155, 158, 170, 181, 191, 191, 207, 209, 235, 238, 263, 366, 375, 394, 396, 412, 417, 432, 462, 491, 504, 548, 570, 606, 630, 632, 648], "ζ = 1/2": [40, 40, 45, 45, 49, 49, 71, 71, 86, 86, 89, 89, 105, 105, 114, 114, 127, 127, 139, 139, 156, 156, 167, 167, 180, 180, 190, 190, 229, 229, 257, 257, 363, 363, 386, 386, 415, 415, 450, 450, 490, 490, 570, 570, 615, 615, 642, 642]}}, "density_of_states": {"bin_width_cm-1": 40, "percent_of_modes": [4, 15, 13, 14, 11, 7, 4, 0, 2, 5, 7, 2, 4, 2, 3, 4, 3]}, "mean_frequency_cm-1": 248, "mean_frequency_by_element_cm-1": {"Bi": 109, "O": 374, "F": 160}, "debye_temperature_of_the_mean_frequency_K": 476, "widest_gap_cm-1": 24, "branch_groups": [{"branches": 32, "range_cm-1": [0, 274], "kinetic_energy_percent": {"Bi": 54, "O": 28, "F": 18}}, {"branches": 16, "range_cm-1": [298, 669], "kinetic_energy_percent": {"O": 95}}], "zero_point_energy_meV_per_atom": 46.2, "vibrational_free_energy_meV_per_atom": {"50 K": 45, "100 K": 41, "200 K": 23, "298 K": -5, "600 K": -128, "1000 K": -349}, "vibrational_entropy_J_per_K_mol_atoms": {"50 K": 4.8, "100 K": 11.8, "200 K": 22.7, "298 K": 30.7, "600 K": 46.7, "1000 K": 59.1}, "isochoric_heat_capacity_J_per_K_mol_atoms": {"50 K": 7.2, "100 K": 12.9, "200 K": 18.6, "298 K": 21.3, "600 K": 23.9, "1000 K": 24.5}, "isochoric_specific_heat_at_298_K_J_per_g_K": 0.24, "mean_on_site_force_constant_N_per_m": {"Bi": 242, "O": 162, "F": 34}, "rms_displacement_along_one_axis_at_298_K_Å": null, "rms_displacement_along_one_axis_at_0_K_Å": null, "rms_displacement_by_axis_at_298_K_Å": null}, "structure": {"cell": {"a": 9.195, "b": 5.624, "c": 5.659, "beta": 98.47}, "sites": [["Bi", "2e", 0, 0.2003, 0.25], ["Bi", "4g", 0.3105, 0.2906, 0.8671], ["O", "4g", 0.1305, 0.082, 0.949], ["O", "4g", 0.2134, 0.4336, 0.534], ["F", "2f", 0.5, 0.3896, 0.25]], "relaxed_in": "r²SCAN", "starting_structure": "a calculated one from the Materials Project"}, "ground_state": {"method": "r²SCAN", "program": "dft", "energy_above_hull_meV_per_atom": 14, "magnetic_order": "none"}, "notes_on_the_results": {"notes": ["No mode is imaginary at the wavevectors that were calculated. Between them the interpolation dips to 7i cm⁻¹ in a few modes, which is probably its own error. Calculated directly at q = (1/5, 0, 1/5), where it gave 7i, the lowest mode is 16 cm⁻¹.", "The zone's boundary is listed only where a wave doubles the cell. The softest mode there has 69% of its kinetic energy on Bi and 30% on O. O moves furthest.", "The displacements are unsettled and may be far off, and the sums at 50 to 200 K are less sure than the rest, since they rest on the longest waves, which the interpolation makes too soft.", "The dispersion's lines are in the reciprocal axes of the conventional cell, and run from Γ up to the wave that doubles the primitive cell. A point with * is interpolated, which is least sure for the lowest branches, and can make a real mode imaginary. At ζ = 0 the longitudinal modes have their shift for that direction. Here the interpolation may well make the lowest modes too soft.", "The remaining notes are on the crystal's structure and ground state.", "Learned potentials relaxed some other structures of this formula and put them higher, and DFT didn't calculate them, so one may still be lower.", "Without spin–orbit coupling, a wide gap in r²SCAN of an oxide of Bi is typically within about 10% of the measured edge of absorption."]}, "run_times": {"this_property": ["r²SCAN single point, 28 runs (16 atoms): from 16 s to 33 s (both of those: 64 k-points) on 4 vCPUs (AMD EPYC), summing to 13 min.", "r²SCAN single point, 97 runs: from 18 s (32 atoms, 32 k-points) to 1.7 min (80 atoms, 15 k-points) on 16 vCPUs (AMD EPYC), summing to 48 min.", "r²SCAN DFPT permittivity and Born charges with their ground state (16 atoms, 60 k-points, further k-points of its own for the field's response): 23 s on 16 vCPUs (AMD EPYC).", "phonopy, phonon spectrum and thermal properties from given force constants (16 atoms): 10 s on 4 vCPUs (Intel Xeon).", "phonopy, phonon density of states from given force constants (16 atoms): 3 s on 4 vCPUs (Intel Xeon).", "phonopy, phonon dispersion from given force constants (16 atoms): 2 s on 4 vCPUs (Intel Xeon).", "Together these used 14 vCPU-hours."]}}